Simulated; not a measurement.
{"formula": "Cu2ZnGeSe4", "space_group": "I-42m", "property": "orbital make-up of the electronic states", "method": {"name": "r²SCAN, with Löwdin's projections of the states", "program": "our DFT code", "known_error": "In our tests on 61 crystals, our DFT code and VASP agreed within 0.05 eV on a centre and 1 point on a share nine times in ten, but another choice of orbitals often changes a share by 10 to 60% of itself, and typically moves a centre by 0.1 eV, or by 0.3 for an early metal's d and 0.7 for a metal's p."}, "notes": ["Our DFT code projects the states on free atoms' orbitals, made orthogonal by Löwdin's method, and our own script averages over energy, so counts and shares are approximate.", "A shell's centre is the mean energy of the middle 80% of its filled states, over all its element's atoms, and its marks are the means around their 10% and 90% points. Its count includes its share of the bonds, so a formally empty shell has one too.", "In our tests against measurement (in arXiv:1505.05245 and arXiv:2007.11150), r²SCAN put the d states of Zn and Cd 1.6 to 3.2 eV too high.", "Energies are from the valence-band top, and states are counted down to −12 eV, or −17 for Zn 3d, Ge 4s, Ge 4p and Se 4p. A shell may have gaps between its marks, so its centre is a mean and needn't be a level. Weight in a distant band can pull a mark far out, and the centre too.", "The shares of the highest filled and the lowest empty state are means over any states that are degenerate with them. Those within 0.3 eV can differ, since a flatter band nearby can outweigh that state.", "The rest of the states lies in shells that aren't named, such as most elements' outer s, or in no orbital, as between the atoms. At the lowest empty state it is so large that the named shells are a poor description. Most metals' empty p shells aren't projected on, so their neighbours' counts and shares take in part of that weight.", "These states are calculated without spin–orbit coupling, which would split Se 4p.", "The remaining notes are on the crystal's structure and ground state.", "r²SCAN puts Cu's and Ag's filled d levels too high, so such a compound's gap is typically 0.6 to 1.1 eV too narrow, and can close."], "caution": "Some of these results are doubtful; see the notes after them.", "values": {"filled_shells": {"Cu 3d": {"electrons_per_atom": 9.8, "centre_eV": -2.08, "lower_mark_eV": -3.8, "upper_mark_eV": -0.9}, "Zn 3d": {"electrons_per_atom": 10.0, "centre_eV": -7.54, "lower_mark_eV": -7.6, "upper_mark_eV": -7.2}, "Ge 4s": {"electrons_per_atom": 1.4, "centre_eV": -10.21, "lower_mark_eV": -15.0, "upper_mark_eV": -5.6}, "Ge 4p": {"electrons_per_atom": 2.2, "centre_eV": null, "lower_mark_eV": null, "upper_mark_eV": -2.3}, "Se 4p": {"electrons_per_atom": 4.7, "centre_eV": -3.91, "lower_mark_eV": -6.5, "upper_mark_eV": -1.1}}, "shares_within_0.3_eV_of_the_valence_band_top_percent": {"Se 4p": 53, "Cu 3d": 43, "Ge 4p": 1, "Zn 3d": 1, "the rest": 3}, "shares_within_0.3_eV_of_the_conduction_band_bottom_percent": {"Se 4p": 40, "Ge 4s": 21, "Cu 3d": 9, "the rest": 30}, "shares_of_the_highest_filled_state_percent": {"Se 4p": 56, "Cu 3d": 41, "Zn 3d": 1, "the rest": 2}, "shares_of_the_lowest_empty_state_percent": {"Se 4p": 27, "Ge 4s": 20, "Cu 3d": 5, "the rest": 47}}, "structure": {"cell": {"a": 5.578, "c": 11.192}, "sites": [["Cu", "4d", 0, 0.5, 0.25], ["Zn", "2a", 0, 0, 0], ["Ge", "2b", 0, 0, 0.5], ["Se", "8i", 0.245, 0.245, 0.3709]], "relaxed_in": "r²SCAN", "starting_structure": "a calculated one from the Materials Project"}, "ground_state": {"method": "r²SCAN", "program": "our DFT code", "energy_above_hull_meV_per_atom": 8, "magnetic_order": "none"}, "notes_on_the_results": {"notes": ["Part of Ge 4p lies far down, among the s bands, which pull its lower mark down to −14.1 eV, and can pull its centre too, which comes out at −6.33 eV, so neither is given as a value.", "At the conduction-band bottom the band is so light that few k-points lie near it, so the shares within 0.3 eV of it may be off by 10 points."]}, "run_times": {"this_property": ["Our DFT code, r²SCAN single point with density of states (8 atoms, 7×7×7 k-mesh, 11×11×11 k-mesh for the density of states): 26 s on 16 vCPUs (AMD EPYC)."]}}